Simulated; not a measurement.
{"formula": "AgTe2F11", "space_group": "Ima2", "property": "relaxed structure and formation energy", "method": {"name": "r²SCAN", "program": "our DFT code", "known_error": "On oxides and halides in our tests, it missed measured formation enthalpies by 0.07 eV per atom and volumes by 1% on average. Its competing phases and elements may have used any of our builds. Put on one zero, their energies agreed within 0.13 meV per atom in nine of ten, but about one magnetic run in fifty ended in another state."}, "notes": ["The values with spin–orbit coupling rest on a further run, with no atom moved. All the others leave it out. In our tests on six compounds, our DFT code and VASP differed by 0.01 eV per atom on average in the coupling's effect on the formation energy.", "The hull is built from a list of measured and predicted phases of these elements, in the same method. Most of those were relaxed by a learned potential and then loosely by DFT, which in a few left the potential's cell as it was.", "In our tests the cohesive energies of 22 transition metals missed by 0.4 eV per atom on average, and a compound carries its elements' errors in proportion.", "A label such as Te1 counts that element's sites, in the structure's order.", "The formation energy is relative to fcc Ag, trigonal Te and F₂ molecules.", "Our list of phases has no other structure of this formula, so none was compared.", "r²SCAN puts Cu's and Ag's filled d levels too high, so such a compound's gap is typically 1 to 2 eV too narrow, and can close."], "structure": {"cell": {"a": 9.91, "b": 10.171, "c": 9.46}, "sites": [["Ag", "4a", 0, 0, 0], ["Te", "4b", 0.25, 0.1817, 0.4657], ["Te", "4b", 0.25, 0.7398, 0.2282], ["F", "4b", 0.25, 0.0422, 0.5888], ["F", "4b", 0.25, 0.172, 0.8503], ["F", "4b", 0.25, 0.6636, 0.8969], ["F", "8c", 0.1064, 0.6409, 0.3346], ["F", "8c", 0.115, 0.6259, 0.6741], ["F", "8c", 0.118, 0.1057, 0.3586], ["F", "8c", 0.1198, 0.2376, 0.0747]], "relaxed_in": "r²SCAN", "before_relaxation": {"source": "a calculated one from the Alexandria database", "space_group": "Ima2", "cell": {"a": 10.292, "b": 10.212, "c": 9.697}, "sites": [["Ag", "4a", 0, 0, 0], ["Te", "4b", 0.25, 0.1787, 0.4311], ["Te", "4b", 0.25, 0.7233, 0.2165], ["F", "4b", 0.25, 0.0416, 0.5587], ["F", "4b", 0.25, 0.1789, 0.8102], ["F", "4b", 0.25, 0.6769, 0.8819], ["F", "8c", 0.1107, 0.6215, 0.3186], ["F", "8c", 0.1161, 0.6443, 0.6573], ["F", "8c", 0.1206, 0.0974, 0.3285], ["F", "8c", 0.1223, 0.2353, 0.0358]]}}, "values": {"formation_energy_eV_per_atom": -2.038, "energy_above_hull_meV_per_atom": 36, "cohesive_energy_eV_per_atom": 3.26, "band_gap_eV": 1.56, "gap_is_direct": false, "least_direct_gap_eV": 1.58, "density_g_per_cm3": 3.98, "volume_Å3_per_atom": 17.03, "magnetic_order": "none", "formation_energy_with_spin_orbit_eV_per_atom": -2.026, "band_gap_with_spin_orbit_eV": 1.53, "least_direct_gap_with_spin_orbit_eV": 1.55, "dimensions_of_bonding": 3, "is_polar": true, "nearest_neighbours_Å": {"Te–F": 1.83, "Ag–F": 2.37}, "neighbours": {"Ag": "6 F (2 at 2.37, 2 at 2.38 and 2 at 2.78 Å)", "Te1": "6 F (2 at 1.83 and 4 at 1.84 Å) [TeF₆ octahedron]", "Te2": "5 F (1 at 1.87, 2 at 1.98 and 2 at 2.01 Å)", "F1, F2, F3 and F6": "1 Te at 1.83 to 1.87 Å", "F4 and F5": "1 Te at 1.98 to 2.01 Å and 1 Ag at 2.37 to 2.38 Å (Te–F–Ag 151 to 161°)", "F7": "1 Te at 1.84 Å and 1 Ag at 2.78 Å (Te–F–Ag 123°)"}, "lowest_mixture_of_other_formulas": [{"formula": "TeF6", "space_group": "Pnma", "share_of_atoms": 0.5, "formation_energy_eV_per_atom": -2.186, "structure_is_from": "the Materials Project"}, {"formula": "AgTeF5", "space_group": "Pnma", "share_of_atoms": 0.5, "formation_energy_eV_per_atom": -1.963, "structure_is_by_analogy": true}], "energy_above_that_mixture_meV_per_atom": 36}, "notes_on_the_results": {"notes": ["DFT reaches this structure both by itself and after a learned potential has taken the relaxation's first steps. No distortion of lower symmetry was looked for, except any that an order of spins or orbitals brings, so the crystal may be unstable against one.", "Through its 6 F, Ag shares corners with 6 Te. Through its 6 F, Te1 shares corners with 2 Ag. Through its 5 F, Te2 shares corners with 4 Ag.", "No moments survive from a start with parallel spins.", "The band gap is indirect, from Γ to the zone-boundary point k = (0.5, 0.5, 0). The least direct gap lies at Γ. Here k is in the reciprocal axes of the conventional cell."]}, "run_times": {"relaxation_and_ground_state": ["The learned potential PET-MAD, first guess at the structure, which DFT may not use (28 atoms): 31 s on 4 vCPUs (AMD EPYC).", "Our DFT code, r²SCAN single point, 3 runs (28 atoms): from 13 s (16 k-points) to 43 s (3×3×3 k-mesh, spin-polarised) on 4 vCPUs (AMD EPYC), summing to 97 s.", "Our DFT code, r²SCAN relaxation, 4 runs (28 atoms): from 14 s (16 k-points, 8 steps) to 41 s (3×3×3 k-mesh, 13 steps) on 16 vCPUs (AMD EPYC), summing to 1.8 min.", "Our DFT code, r²SCAN single point with band energies, 2 runs (28 atoms, 3×3×3 k-mesh): 13 s (bands at 18 k-points) and 27 s (bands at 44 k-points) on 16 vCPUs (AMD EPYC).", "Our DFT code, r²SCAN+SOC single point with band energies (28 atoms, 16 k-points, bands at 9 k-points): 28 s on 16 vCPUs (AMD EPYC).", "Together these used 55 vCPU-minutes."]}}